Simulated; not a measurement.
{"formula": "Sr2CoMoO6", "space_group": "P2_1/c", "property": "effective masses", "method": {"name": "r²SCAN+U without spin–orbit coupling or phonons, as the bare bands' conductivity masses, averaged over each edge's carriers at 300 K", "program": "The DFT code and BoltzTraP2 26.3.1"}, "notes": ["A carrier's mass is the harmonic mean over directions.", "The distance to the next band is the least at one k-point, among the states within 0.1 eV of the edge.", "The moments are held in their order, which a real crystal may have lost at 300 K. Another order, even of nearly the same energy, can halve or double a heavy mass.", "These masses can depend strongly on the U, and with the same U two codes differed by a quarter in one of our tests. Real carriers in such a crystal may hop as small polarons, which are left out.", "The remaining notes are on the crystal's structure and ground state.", "In our tests on oxides, the gap in r²SCAN with a U missed measured ones by 0.5 eV on average, and was about as often too wide as too narrow.", "r²SCAN+U can choose the wrong magnetic order, or give one to a crystal that really has none."], "caution": "Some of these results are doubtful; see the notes after them.", "values": {"electron_mass_mₑ": 3.0, "electron_masses_by_direction_mₑ": {"along b": 2.6, "at 8° from the normal to the bc plane": 2.8, "at 8° from c": 4.1}, "electron_density_of_states_mass_mₑ": 2.6, "effective_density_of_conduction_states_at_300_K_per_cm3": 1e+20, "distance_to_the_next_conduction_band_of_its_spin_eV": 0.1, "hole_mass_mₑ": 7.4, "hole_masses_by_direction_mₑ": {"at 23° from the normal to the bc plane": 4.4, "along b": 6.7, "at 4° from [10−1]": 30}, "hole_density_of_states_mass_mₑ": 10, "effective_density_of_valence_states_at_300_K_per_cm3": 8.1e+20, "distance_to_the_next_valence_band_of_its_spin_eV": 0.0}, "structure": {"cell": {"a": 5.606, "b": 5.596, "c": 9.7, "beta": 125.42}, "sites": [["Sr", "4e", 0.247, 0.0193, 0.7499], ["Co", "2a", 0, 0, 0], ["Mo", "2d", 0.5, 0, 0.5], ["O", "4e", 0.2125, 0.2175, 0.4742], ["O", "4e", 0.2574, 0.7367, 0.4725], ["O", "4e", 0.3115, 0.007, 0.2604]], "relaxed_in": "r²SCAN+U (U = 2.3 eV on Co and 2.7 eV on Mo)", "starting_structure": "a calculated one from the Alexandria database"}, "ground_state": {"method": "r²SCAN+U", "program": "dft", "energy_above_hull_meV_per_atom": 0, "magnetic_order": "antiferromagnetic"}, "notes_on_the_results": {"notes": ["The magnetic cell is twice as large as the crystal's primitive cell. That folds the bands, so the next band can be the same one, brought from another wavevector."], "on_the_method": {"known_error": "We have no test on magnets or on bands as narrow as its electrons' and holes', whose masses depend strongly on the functional and the U, and whose real carriers often hop as small polarons."}}, "run_times": {"this_property": ["r²SCAN+U single point with band energies, 7 runs (40 atoms, 80 k-points, spin-polarised): from 50 s (bands at 39 k-points) to 3.0 min (bands at 160 k-points) on 16 vCPUs, summing to 16 min.", "BoltzTraP2, band interpolation and Boltzmann transport (40 atoms, 28 bands, 541 irreducible k-points): 8 s on 4 vCPUs (AMD EPYC).", "Together these used 4.3 vCPU-hours."]}}